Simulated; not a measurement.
{"step": "RhCl(CO)2* + SiH3* → Rh(CO)2* + SiH3Cl*", "face": "Rh(211)", "about": "Part of a network of reactions for the thermal atomic layer deposition of Rh on itself. The slab was cut from the crystal at rev-vdW-DF2's lattice (a = 3.811 Å), and is 8.4 Å thick, with its lowest 50% of atoms held. It has (111) terraces three atoms wide, between (100) steps. In rev-vdW-DF2's tests of this slab with Cl, CO and an adatom, a finer k-mesh than the energies' moved an energy of adsorption by up to 0.02 eV (1.3%), a wider cell (where the site was the same) by 0.006 eV (0.4%), and more held layers by 0.03 eV (1.7%), where the percentages are of those energies' mean size. The clean slab has no moment in rev-vdW-DF2, but r²SCAN+rVV10 has a magnetic state that is 2 meV an atom lower, which isn't used.", "method": "Plane-wave PAW DFT in our DFT code. rev-vdW-DF2 made the structures and vibrations, from starts that learned potentials proposed, and r²SCAN+rVV10, optB88-vdW and RPBE are single points on those structures. optB88-vdW is close kin to rev-vdW-DF2, so their agreement shows little, and RPBE has no dispersion, so it binds large fragments too weakly. A star marks what is adsorbed. Each fragment is alone in its cell on a clean face, where a film that grows is crowded and rough. Energies are electronic, with no zero-point energy unless they say so. The slab is Rh72, with its lowest 36 atoms held, in a cell of 1.07 nm² by 25 Å, with a dipole correction. Its k-mesh is 2×2 shifted for structures and 3×3 for energies, which are extrapolated from a Gaussian smearing of 0.2 eV. Each energy had a search for lower electronic states. rev-vdW-DF2's also tested for a magnet, and the other methods have spin only where it found one. Reactants and products are each at their lowest found, and apart, from runs that aren't among those timed here. For a metal complex that any cycle doses, a whole silane, H2, O2, O3 and N2O, that is only among the forms in which it lands from the gas.", "search": "The learned potential PET-MAD began 36 scans and 80 guesses with the bonds half made, and refined the lowest.", "known_errors": ["Against 9 binding energies of H, O and small molecules on Ru, Rh and Ir, derived from measurements, the mean absolute error was 0.33 eV (29% of the mean size) in rev-vdW-DF2, 0.49 (43%) in r²SCAN+rVV10, 0.33 (29%) in optB88-vdW and 0.29 (25%) in RPBE. In rev-vdW-DF2, all of them were too strong. RPBE's error is mostly that of NH₃ and two alkanes, which it binds too weakly or not at all. In rev-vdW-DF2, 7 differences between them of over 0.2 eV (0.61 on average) were 25% off, and 100% had the right sign. So rev-vdW-DF2 missed our pass mark (0.2 eV and 25%, with differences under 50% off and 85% right in sign). Trends between faces are barely tested. No measured case had a halogen, a precursor or a large ligand, or was on Mo or a compound.", "In all 26 whole reactions that were checked against tabulated enthalpies (of metal halides, carbonyls and RuO₄), all four methods put the way from the gaseous precursor to the film too far uphill, by a mean 1.6 to 1.9 eV a molecule (47% to 57% of the mean size). Their spread doesn't show this error, and how it's shared among the steps is unknown.", "A random 162 steps were searched again on PET-MAD alone, about three times as hard and from another seed. In rev-vdW-DF2 its top was over 0.1 eV lower (about 14% of a typical barrier) in 24, and that much higher in 11. Only 10 of the lower ones were converged saddles that lead to the products, and those were at most 0.5 eV lower.", "As a test of the program alone, VASP made r²SCAN+rVV10 single points on the same structures for 1099 steps of smaller fragments without spin. Its barriers differed from our DFT code's by a mean 0.004 eV (0.6% of their mean size), and by at most 0.03."], "outcome": "Its barrier is unknown, which doesn't show that the step is slow. The search with the potential found no path from these reactants to these products.", "notes": ["SiH3Cl* has no energy, as it relaxed to SiCl* + 3 H*."], "run_times": ["a search for a fragment's poses with the learned potential PET-MAD (78 atoms): 1,270 s on 16 vCPUs (AMD EPYC).", "a search for a step's saddles with the learned potential PET-MAD (82 atoms): 2,274 s on 16 vCPUs (Intel Xeon)."]}